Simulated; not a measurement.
{"formula": "Sn", "space_group": "I4_1/amd", "property": "lattice thermal conductivity", "of": {"temperature_K": 300}, "method": {"name": "the phonons' Boltzmann equation with three-phonon, four-phonon and isotope scattering but none by electrons, and wave-like tunnelling between branches, on forces from r²SCAN", "program": "The DFT code, phono3py 4.13 and FourPhonon 1.3, with our own scripts for the force constants", "known_error": "In our tests near 300 K, some in PBEsol, crystals that were too anharmonic for this method or had imaginary modes came out at 0.3 to 4 times the measured value."}, "notes": ["In r²SCAN the crystal has no gap, or one of under 0.1 eV. Heat that electrons carry, which is most of a good metal's, is left out, and so is their scattering of phonons. In our test, InAs, InSb and black phosphorus, whose calculated gaps are under 0.1 eV, came within 13% of their measured conductivities. Cu, TiC and θ-TaN came within 15% of the lattice's part in published calculations that have that scattering, but W was 4 times as high. Al was about 2 to 3.5 times as high as published even without it.", "The supercells' electrons are smeared by 0.2 eV, which weakens any anomaly that comes from the Fermi surface.", "Wavevectors q are in the reciprocal axes of the conventional cell.", "The values leave out spin–orbit coupling.", "The remaining notes are on the crystal's structure and ground state.", "A real form can lie above another if it is made at high pressure or temperature. DFT can also misrank two forms, as r²SCAN puts rutile above anatase, and hcp Co above bcc.", "r²SCAN puts grey tin, the reference for Sn, about 0.1 eV per atom too far below white tin, the metal (against the real difference in Mehl et al., arXiv:2010.07168). So a metal's formation energy can be about 0.1 eV too high for each Sn atom, as our fit to measured intermetallics also finds, with a wide scatter. That changes its energy above the hull only where elemental Sn is a competing phase."], "caution": "Some of these results are doubtful; see the notes after them.", "structure": {"origin_choice": 2, "cell": {"a": 5.881, "c": 3.19}, "sites": [["Sn", "4a", 0, 0.75, 0.125]], "relaxed_in": "r²SCAN", "starting_structure": "a measured one from the Crystallography Open Database"}, "values": {"conductivity_W_per_m_K": null}, "ground_state": {"method": "r²SCAN", "program": "dft", "energy_above_hull_meV_per_atom": 126, "magnetic_order": "none"}, "notes_on_the_results": {"notes": ["The conductivity isn't settled at 300 K, since in displacements as large as thermal motion's the cubic forces are 33.3% of the harmonic ones, and we trust this perturbation theory only up to 30%. The fitted force constants give no imaginary phonon.", "The solution itself came to 2.97 W/(m K), as a mean over directions. That and the figures below may be far off, and count as no values. In our tests, crystals that were too anharmonic mostly came out at 0.4 to 0.9 times their measured conductivities, but CuI at 4 times. The force constants were fitted to the forces in 82 randomly displaced supercells.", "By direction, the solution came to 3.31 W/(m K) in the plane of a and b, and 2.28 along c.", "The heat capacity is 1.48 MJ/(m³ K). In displacements as large as classical thermal motion's, the cubic forces are 33% of the harmonic ones. The strongest bonds set that figure, which says little of a loosely held atom. Over all the modes, most of which carry little heat, the phonons' widths are on average 4.8% of their frequencies. Four-phonon collisions make 25% of the scattering of those that carry the heat.", "Half of the heat is carried by phonons below 51 cm⁻¹, and nine tenths below 100, in a spectrum that reaches 134. Half is carried by free paths of over 9.3 nm, in modes that hold 4.8% of the heat capacity. Half is carried by phonons that are faster than 1.8 km/s, and half by those that live longer than 4.0 ps. These medians follow whichever modes still carry the heat, so more scattering can raise them.", "By frequency, in steps of 20 cm⁻¹ from zero, the shares of the heat are 24, 17, 17, 18, 14 and 8%, with 3% above 120. By branch, counted from the lowest at each wavevector, they are 20, 22, 30, 19, 6 and 2%.", "These are the 8 modes with the largest shares of the heat on this mesh of 12,150 wavevectors, each with its number of equivalent wavevectors, its frequency, speed and lifetime, and their joint share: branch 1 at q = (1/15, 0, 1/27), ×8, 10 cm⁻¹, 1.8 km/s, 380 ps, 3.5%; branch 2 at q = (1/15, 0, 0), ×4, 7 cm⁻¹, 1.9 km/s, 530 ps, 3.3%; branch 1 at q = (1/15, 0, 0), ×4, 6 cm⁻¹, 1.6 km/s, 570 ps, 2.5%; branch 3 at q = (1/15, 1/15, 1/27), ×8, 23 cm⁻¹, 3.4 km/s, 78 ps, 2.3%; branch 3 at q = (1/15, 1/15, 0), ×4, 19 cm⁻¹, 3.5 km/s, 96 ps, 1.7%; branch 3 at q = (1/15, 0, 1/27), ×8, 18 cm⁻¹, 3.2 km/s, 51 ps, 1.5%; branch 1 at q = (0, 0, 1/27), ×2, 7 cm⁻¹, 1.7 km/s, 440 ps, 1.2%; branch 2 at q = (0, 0, 1/27), ×2, 7 cm⁻¹, 1.7 km/s, 440 ps, 1.2%. The modes nearest Γ also stand for the longer waves that the mesh misses, so their shares, and those of the lowest frequencies, depend on the mesh. The four-phonon rates are sampled at random, so the lifetime and share of a mode that is scattered mostly that way can be far off.", "It would be 43% higher without four-phonon scattering, 1% higher with one isotope of each element, and 5% lower by relaxation times, which treat every collision as resisting the flow. Tunnelling between modes gives 3% of it, or 0.09 W/(m K), which is left out of the shares of the heat above. Tunnelling isn't calculated again for any figure in grains, with one isotope or without four-phonon scattering. Our own correction for the longest sound waves, which phono3py's mesh samples poorly, gives 7% of the conductivity. In grains of 100 nm, whose walls scatter every phonon, it is 2.23 W/(m K), or 75% as much.", "At 300 K its phonons are strongly damped. Heat then also shifts their frequencies, which is left out, and can change the value by a third or more.", "A separate calculation of its harmonic spectrum, by frozen waves, found no imaginary mode at its own wavevectors.", "The remaining notes are on the crystal's structure and ground state.", "Another structure of this formula, a measured one (COD 9008568) in space group Fd-3m, lies 126 meV per atom below the crystal."]}, "run_times": {"this_property": ["Drawing of randomly displaced supercells: 1 s on 4 vCPUs (Intel Xeon).", "r²SCAN single point, 86 runs: from 12 s (16 atoms, 80 k-points) to 1.9 min (32 atoms, 72 k-points) on 16 vCPUs, summing to 51 min.", "phono3py and FourPhonon, phonon Boltzmann transport with three-phonon scattering and randomly sampled four-phonon processes, after a fit of force constants to given forces (2 atoms, 12,150 three-phonon q-points): 13 min on 16 vCPUs (AMD EPYC).", "Together these used 17 vCPU-hours."]}}